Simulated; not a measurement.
{"formula": "Ag2Al2TeS3", "space_group": "C2", "property": "point defect", "of": {"defect": "Ni on Al's site"}, "method": {"name": "DD-RSH-CAM supercell at one k-point, with the atoms held where r²SCAN left them after a search in PBEsol, and corrected for its size", "program": "VASP 6.6.1, with our DFT code for the band gap and the permittivities, and pydefect 0.10.1 for the correction", "known_error": "Only four levels of V to Ni in semiconductors were checked, which were 0.5 eV from measured ones on average and up to 1.2."}, "notes": ["Charges from +3 to −3 were calculated, in a supercell of 48 atoms whose images lie 10.7 Å apart. There, at one mean-value k-point, away from Γ, VASP relaxed 34 defect structures with PBEsol, and then, with r²SCAN, the best at each charge that the defect held. A relaxation stops, often at its first step in the second functional, once it is predicted to gain under 4 meV more in the first or 8 meV in the second, and that gain is counted. One that runs out of steps may have up to 50 meV left. The size correction (after Kumagai and Oba) uses a static permittivity of 8.0 to 8.7 by axis.", "Where Ni has a partly filled d or f shell, its levels are less sure, since its structures and spins come from semilocal functionals, and a hybrid too can misplace such a shell.", "Only the nearest neighbours are listed, so longer bonds may be left out.", "The remaining notes are on the crystal's structure and ground state.", "r²SCAN puts Cu's and Ag's filled d levels too high, so such a compound's gap is typically 0.6 to 1.1 eV too narrow, and can close."], "caution": "Some of these results are doubtful; see the notes after them.", "values": {"host_band_gap_eV": 3.11, "stable_charges": [1, 0, -1], "transition_levels": [{"charges": "+1/0", "above_valence_band_eV": 0.22, "below_conduction_band_eV": 2.89}, {"charges": "0/-1", "above_valence_band_eV": 0.47, "below_conduction_band_eV": 2.63}]}, "structure": {"cell": {"a": 12.043, "b": 5.796, "c": 6.028, "beta": 117.45}, "sites": [["Ag", "4c", 0.1412, 0, 0.8708], ["Al", "4c", 0.1313, 0.544, 0.3967], ["Te", "2a", 0, 0.3008, 0], ["S", "2b", 0, 0.7446, 0.5], ["S", "4c", 0.2496, 0.2874, 0.6989]], "relaxed_in": "r²SCAN", "starting_structure": "a calculated one from the Open Quantum Materials Database"}, "ground_state": {"method": "r²SCAN", "program": "our DFT code", "energy_above_hull_meV_per_atom": 49, "magnetic_order": "none"}, "notes_on_the_results": {"notes": ["VASP then ran DD-RSH-CAM on six of the defect's structures and on the perfect cell, with the atoms held. Those are the states that were stable in r²SCAN or might become so, with any other spin that lay lowest in PBEsol but that neither of the two could hold, and the hybrid hasn't tested any other charge. The valence-band top is the perfect cell's highest level, moved by r²SCAN's step from its k-point to the true top, and the gap of 3.1 eV is DD-RSH-CAM's by our DFT code. These values leave out spin–orbit coupling, which narrows the ground state's gap by 0.05 eV. DD-RSH-CAM's share of exact exchange falls from 100% at short range to 17% at long range, which is the inverse of the crystal's electronic permittivity, and is half way between at 0.4 Å.", "As the Fermi level rises through the gap, the defect's charge goes from +1 to 0, then −1. (+1/0) lies 0.22 eV above the valence-band top and 2.89 eV below the conduction-band bottom. (0/−1) lies 0.47 eV above the valence-band top and 2.63 eV below the conduction-band bottom.", "Counting from the valence-band top, the study from r²SCAN's energies, in HSE06's gap of 2.6 eV, has (+3/0) at 0.04 eV; (0/−1) at 1.05 eV. That puts (+3/0) 2.56 eV and (0/−1) 1.55 eV below HSE06's conduction-band bottom. Not all of that study's levels are settled.", "At a charge of −1, with two unpaired electrons and 95% of the atoms' spin on one Ni, it has 3 S at 2.24 to 2.28 Å and 1 Te at 2.62 Å, where Al had 3 S at 2.27 Å and 1 Te at 2.59 Å. At a charge of 0, with three unpaired electrons and 68% of the atoms' spin on one Ni, it has 3 S at 2.23 Å and 1 Te at 2.56 Å, where Al had 3 S at 2.27 Å and 1 Te at 2.59 Å. At a charge of +1, with two unpaired electrons and 56% of the atoms' spin on one Ni, it has 3 S at 2.21 Å and 1 Te at 2.56 Å, where Al had 3 S at 2.27 Å and 1 Te at 2.59 Å.", "In DD-RSH-CAM some of the charge is in a band at a charge of +3, so that state is left out.", "At a charge of +2, DD-RSH-CAM leaves a force of 1.9 eV/Å, net of any in the perfect cell, on an atom of a localised state that misses being stable by 0.16 eV, so that state might gain up to some tenths of an eV by relaxing."]}, "run_times": {"this_property": ["Our DFT code, r²SCAN DFPT permittivity and Born charges with their ground state (8 atoms, 96 k-points, further k-points of its own for the field's response): 26 s on 16 vCPUs (AMD EPYC).", "Our DFT code, RPA@r²SCAN dielectric matrix at one q-point with its ground state (8 atoms, 4 k-points, 779 empty bands, 150 eV screening cutoff): 12 s on 16 vCPUs (AMD EPYC).", "Our DFT code, DD-RSH-CAM single point (8 atoms, 60 k-points): 46 s on 16 vCPUs (AMD EPYC).", "Our DFT code, DD-RSH-CAM's screened stand-in single point with band energies (8 atoms, 60 k-points, bands at 3 k-points): 65 s on 16 vCPUs (AMD EPYC).", "Our DFT code, r²SCAN single point (8 atoms, 60 k-points): 9 s on 4 vCPUs (AMD EPYC).", "Our DFT code, HSE06 single point with band energies (8 atoms, 60 k-points, bands at 3 k-points): 64 s on 16 vCPUs (AMD EPYC).", "Our DFT code, r²SCAN single point with band energies (8 atoms, 5×5×5 k-mesh, bands at 4 k-points): 18 s on 4 vCPUs (AMD EPYC).", "Our DFT code, r²SCAN DFPT Γ-point phonons, permittivity and Born charges with their ground state (8 atoms, 96 k-points, further k-points of its own for the field's response): 30 s on 16 vCPUs (AMD EPYC).", "pydefect, finite-size charge corrections, 44 runs: 2 to 3 s each on 4 vCPUs (AMD EPYC), summing to 1.7 min.", "Its runs, timed or not, include those on the perfect crystal, and the semilocal search for the defect's structures."]}}